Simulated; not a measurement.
{"formula": "CaCeO2Te", "space_group": "I4mm", "property": "refractive index and optical absorption", "method": {"name": "r²SCAN by independent particles, moved to HSE06's gap, without excitons, local fields, phonons or spin–orbit coupling", "program": "dft", "known_error": "In our tests on 54 crystals with direct gaps over 1.2 eV, it missed the refractive index measured below the gap by 3% on average, while Abbe numbers were about a quarter too high, and absorption near the edge was often only half the measured."}, "notes": ["If p, d or f levels of Te form a band edge, spin–orbit coupling mixes them, which can brighten a weak or forbidden transition, though not one that parity forbids, and can shrink the spread between polarisations. r²SCAN misplaces the f levels of Ce, so the transitions from or to them are unreliable.", "The onsets share the error of HSE06's gap. In our three tests on gaps that end in an empty f level, HSE06 without spin–orbit coupling lay 0 to 1.1 eV above the measured optical gap.", "Coordinates of k are in the reciprocal axes of the conventional cell.", "The remaining notes are on the crystal's structure and ground state.", "With spin–orbit coupling a gap in r²SCAN is usually too narrow, so it needn't be nearer the real one than the gap without."], "caution": "Some of these results are doubtful; see the notes after them.", "values": {"refractive_index_at_long_wavelengths": 3.19, "electronic_permittivity": 10.2, "refractive_index_at_589_nm": 2.44, "refractive_index_at_589_nm_by_polarisation": {"across c": 2.16, "along c": 3.07}, "birefringence_at_long_wavelengths": 0.63, "birefringence_at_589_nm": 0.909, "abbe_number": null, "onset_of_direct_absorption_at_1_per_μm_eV": 1.14, "onset_above_band_gap_eV": 0.05, "onset_of_direct_absorption_at_10_per_μm_eV": 1.24, "direct_absorption_at_589_nm_per_μm": 21, "efficiency_of_an_ideal_solar_cell_0.5_μm_thick_by_direct_absorption_percent": 31.3}, "structure": {"cell": {"a": 3.974, "c": 12.633}, "sites": [["Ca", "2a", 0, 0, 0], ["Ce", "2a", 0, 0, 0.3263], ["O", "4b", 0, 0.5, 0.4049], ["Te", "2a", 0, 0, 0.6653]], "relaxed_in": "r²SCAN", "starting_structure": "a calculated one from the Alexandria database"}, "ground_state": {"method": "r²SCAN", "program": "dft", "energy_above_hull_meV_per_atom": 24, "magnetic_order": "none"}, "notes_on_the_results": {"notes": ["Every transition is moved up by 0.54 eV, which makes the least direct gap 1.14 eV, as in HSE06. The band gap in HSE06 is 1.09 eV, and without phonons nothing is absorbed between the two.", "The transition across r²SCAN's least direct gap, at a point near k = (0.37, 0, 0), is weak: its Kane energy 2|p|²/m is 0.01 eV, as a mean over polarisations (0.02 across c and 0.00 along c). No transition at that point up to 3.0 eV higher has a mean Kane energy of 1 eV.", "Some polarisation reaches 1 per μm at 1.14 eV, and at 1.23 eV all of them do, a spread of 0.09 eV. By axis, it is first reached at 1.14 eV across c and 1.23 eV along c.", "Up to 8 eV, the mean ε₂, smoothed by 0.1 eV, has peaks of 12 at 1.7 eV, 8.9 at 2.4 eV and 8.0 at 7.0 eV.", "Light of 589 nm lies above the direct gap, so the index there is the real part of a complex one, which we haven't tested and which can change fast with the wavelength. The mean index doesn't rise from 656 nm to 486, where it is 2.30 and 2.07, so it has no Abbe number.", "Sunlight (AM1.5G) offers 44.3 mA/cm² above the band gap of 1.09 eV, of which a film 500 nm thick on a mirror, with no reflection at its front, absorbs 42.6. With only the radiative loss of a perfect absorber with that gap, a film's efficiency would be 31.3%.", "Spin–orbit coupling, which is left out, narrows the least direct gap by 0.36 eV, and may move the onsets by as much. A solar cell's efficiency could be far from this one.", "The remaining notes are on the crystal's structure and ground state.", "At its size, the gap in r²SCAN is typically 20 to 40% too narrow, by our tests, and can be under half the real one."]}, "run_times": {"this_property": ["HSE06 single point with band energies (5 atoms, 147 k-points, bands at 9 k-points): 73 s on 16 vCPUs (Intel Xeon).", "r²SCAN single point with independent-particle optics (5 atoms, 400 k-points, 200-point k-mesh for the optics, 62 bands, k·p interpolation between the k-points): 34 s on 4 vCPUs (Intel Xeon).", "r²SCAN single point with independent-particle optics (5 atoms, 400 k-points, 1 k-point for the optics, 25 empty bands): 18 s on 4 vCPUs (Intel Xeon).", "Together these used 23 vCPU-minutes."]}}